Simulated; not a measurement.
{"material": "monolayer InSe on Au(111)", "family": "contacts to monolayer semiconductors", "design": {"channel": "InSe", "contact": "Au", "face": null}, "system": "monolayer InSe on Au(111)", "channel": "InSe", "contact": "Au", "contact_structure": "fcc", "contact_face": "(111)", "method": "One unstrained sheet on a slab of the contact, relaxed in r²SCAN+rVV10 by our DFT code, with 0.1 eV of Gaussian smearing, from a structure that the learned potential PET-MAD had chosen and relaxed. The free sheet's HSE06 band edges, with spin–orbit shifts from r²SCAN in VASP, are placed by the electrostatic potential at the sheet's innermost atoms. The values are the cells' weighted mean.", "check_against_measurements": {"summary": "Against published spectra of 18 monolayers on clean conductors (such as those of Bruix et al.), hole barriers were 0.20 eV off (root mean square, and 0.64 at worst), and the change from one channel to another 0.13 eV off, while three monolayer transistors' electron barriers (Xing et al. and Liu et al.) were 0.16 to 0.63 eV under the calculated ones. The change from one contact to another is much less sure: in those spectra it was 0.23 eV off, no better than predicting no change (0.20), and in devices, mostly of thicker flakes that were calculated as one sheet, it was 0.34 eV off against 0.42, a gain that rests on one laboratory's series, with only 5 of 14 large calculated changes measured at half their size or more. One more measured contact gave no result, as its relaxation didn't settle. A later comparison, with one spectrum each of MoSSe, WSSe, PtTe₂, phosphorene, arsenene and PbI₂ (such as that of Sakano et al.), was worse: their hole barriers were 0.38 eV off (0.73 for phosphorene), and a change of channel 0.41 eV, against 0.73 for predicting none. Beyond those, only the dichalcogenides of Mo and W, PtSe₂, InSe and GaSe were compared. The other properties, the metallic compounds and most of the other contacts weren't.", "properties": {"electron barrier": {"bar": "missed, with an error of 0.23 eV in a change of contact in spectra, against 0.20 for predicting no change, though it met the bar in devices and, over all the spectra, for a change of channel", "least_change_taken_as_resolved": "0.45 eV"}, "hole barrier": {"bar": "missed, with an error of 0.23 eV in a change of contact in spectra, against 0.20 for predicting no change, though it met the bar in devices and, over all the spectra, for a change of channel", "least_change_taken_as_resolved": "0.45 eV"}}, "failed": {"a barrier's change between two contacts, against spectra": "an error in a change of 0.23 eV, against a bar of 0.40 and 0.20 for predicting no change, though it beat that against devices"}}, "limits": "This is an ideal, clean and static contact to an undoped sheet, unlike a metal that is evaporated straight onto one. The free sheet's edges are moved rigidly, which leaves out the contact's screening of the gap and the mixing of their states. Barriers read from transistors can be far lower. Only pure Fe, Co and Ni have spin, and no charge density wave is looked for, though a contact's free top layer can relax into one. The sheet can shift one thin slab's work function by up to about 0.3 eV.", "definitions": "The electron barrier is the sheet's conduction edge less the Fermi level, and the hole barrier the Fermi level less its valence edge. The spacing is between the two facing planes of atoms. The work of separation parts the two without letting either relax.", "free_sheet": {"structure": "GaSe type", "lattice_A": [4.007, 4.007], "ionisation_energy_eV": 6.473, "electron_affinity_eV": 4.061}, "values": {"electron_barrier_eV": 0.448, "hole_barrier_eV": 1.964, "work_function_of_slab_underside_eV": 5.199, "vacuum_level_change_on_adding_sheet_eV": -0.658, "rigid_work_of_separation_J_per_m2": 0.536, "spacing_between_outer_planes_A": 2.803}, "cells": [{"contact_thickness": "4 planes", "contact_strains": [0.0143, 0.0143], "area_A2": 97.34, "weight": 0.5, "values": {"electron_barrier_eV": 0.442, "hole_barrier_eV": 1.97, "work_function_of_slab_underside_eV": 5.203, "vacuum_level_change_on_adding_sheet_eV": -0.663, "rigid_work_of_separation_J_per_m2": 0.529, "spacing_between_outer_planes_A": 2.81}, "largest_force_eV_per_A": 0.017, "structure_from_learned_potential": {"cell_A": [[-2.004, 10.411, 0.0], [-8.014, -6.941, 0.0], [0.0, 0.0, 29.344]], "symbols": ["In", "In", "Se", "Se", "In", "In", "Se", "Se", "In", "In", "Se", "Se", "In", "In", "Se", "Se", "In", "In", "Se", "Se", "In", "In", "Se", "Se", "In", "In", "Se", "Se", "Au", "Au", "Au", "Au", "Au", "Au", "Au", "Au", "Au", "Au", "Au", "Au", "Au", "Au", "Au", "Au", "Au", "Au", "Au", "Au", "Au", "Au", "Au", "Au", "Au", "Au", "Au", "Au", "Au", "Au", "Au", "Au", "Au", "Au", "Au", "Au", "Au", "Au", "Au", "Au", "Au", "Au", "Au", "Au", "Au", "Au", "Au", "Au", "Au", "Au", "Au", "Au"], "positions_A": [[-6.172, -2.828, 20.982], [-6.165, -2.844, 18.157], [-6.186, -0.527, 22.292], [-6.149, -0.496, 16.881], [-8.18, 0.642, 21.003], [-8.166, 0.629, 18.192], [-8.184, 2.946, 22.306], [-8.147, 2.954, 16.896], [-4.167, 0.647, 21.052], [-4.163, 0.613, 18.256], [-4.169, 2.956, 22.344], [-4.162, 2.94, 16.976], [-6.17, 4.111, 21.053], [-6.176, 4.103, 18.255], [-6.177, 6.444, 22.296], [-6.144, 6.381, 16.884], [-0.159, 0.641, 21.01], [-0.158, 0.628, 18.199], [-0.143, 2.952, 22.298], [-0.191, 2.936, 16.885], [-2.167, 4.112, 21.054], [-2.146, 4.101, 18.257], [-2.167, 6.439, 22.306], [-2.16, 6.383, 16.896], [-4.168, 7.586, 21.006], [-4.162, 7.562, 18.196], [-4.158, 9.892, 22.307], [-4.183, 9.896, 16.898], [0.008, 0.004, 14.098], [-1.233, 2.677, 14.147], [-2.916, 0.28, 14.141], [-4.616, -2.129, 14.112], [-6.311, -4.54, 14.112], [-2.472, 5.34, 14.141], [-4.154, 2.938, 14.182], [-5.841, 0.54, 14.146], [-7.55, -1.867, 14.112], [-3.696, 8.011, 14.098], [-5.389, 5.597, 14.146], [-7.076, 3.194, 14.141], [-8.776, 0.8, 14.098], [-8.631, 2.492, 11.764], [-7.86, -5.25, 11.764], [-1.541, -0.712, 11.764], [-5.24, 7.296, 11.764], [-6.935, 4.894, 11.764], [-1.079, 4.36, 11.764], [-2.774, 1.958, 11.764], [-4.47, -0.445, 11.764], [-6.165, -2.847, 11.764], [-2.312, 7.03, 11.764], [-4.007, 4.627, 11.764], [-5.702, 2.224, 11.764], [-7.398, -0.178, 11.764], [-7.244, 1.513, 9.403], [-8.477, 4.182, 9.403], [-2.158, 8.72, 9.403], [-3.853, 6.318, 9.403], [-5.548, 3.915, 9.403], [-7.706, -3.559, 9.403], [-1.387, 0.979, 9.403], [-3.082, -1.424, 9.403], [-4.778, -3.826, 9.403], [-8.939, -0.89, 9.403], [-2.62, 3.648, 9.403], [-4.315, 1.246, 9.403], [-6.011, -1.157, 9.403], [-5.857, 0.534, 7.0], [-7.09, 3.203, 7.0], [-8.785, 0.801, 7.0], [-2.466, 5.339, 7.0], [-4.161, 2.936, 7.0], [-6.319, -4.538, 7.0], [-2.004, 10.411, 7.0], [-3.699, 8.008, 7.0], [-5.394, 5.606, 7.0], [-7.552, -1.869, 7.0], [-1.233, 2.669, 7.0], [-2.928, 0.267, 7.0], [-4.624, -2.136, 7.0]]}, "structure_after_dft": {"cell_A": [[-2.004, 10.411, 0.0], [-8.014, -6.941, 0.0], [0.0, 0.0, 29.344]], "symbols": ["In", "In", "Se", "Se", "In", "In", "Se", "Se", "In", "In", "Se", "Se", "In", "In", "Se", "Se", "In", "In", "Se", "Se", "In", "In", "Se", "Se", "In", "In", "Se", "Se", "Au", "Au", "Au", "Au", "Au", "Au", "Au", "Au", "Au", "Au", "Au", "Au", "Au", "Au", "Au", "Au", "Au", "Au", "Au", "Au", "Au", "Au", "Au", "Au", "Au", "Au", "Au", "Au", "Au", "Au", "Au", "Au", "Au", "Au", "Au", "Au", "Au", "Au", "Au", "Au", "Au", "Au", "Au", "Au", "Au", "Au", "Au", "Au", "Au", "Au", "Au", "Au"], "positions_A": [[-6.17, -2.839, 20.965], [-6.171, -2.838, 18.165], [-6.177, -0.532, 22.256], [-6.16, -0.502, 16.884], [-8.175, 0.632, 20.978], [-8.172, 0.634, 18.184], [-8.179, 2.942, 22.26], [-8.159, 2.954, 16.89], [-4.168, 0.635, 21.006], [-4.168, 0.632, 18.219], [-4.167, 2.945, 22.284], [-4.167, 2.946, 16.916], [-6.167, 4.101, 21.006], [-6.172, 4.104, 18.218], [-6.173, 6.425, 22.256], [-6.158, 6.397, 16.883], [-0.16, 0.631, 20.979], [-0.162, 0.635, 18.185], [-0.151, 2.943, 22.256], [-0.184, 2.944, 16.884], [-2.166, 4.1, 21.006], [-2.163, 4.104, 18.219], [-2.164, 6.422, 22.26], [-2.166, 6.399, 16.89], [-4.166, 7.573, 20.978], [-4.168, 7.571, 18.184], [-4.162, 9.883, 22.26], [-4.182, 9.897, 16.89], [-0.002, 0.002, 14.061], [-1.237, 2.661, 14.096], [-2.937, 0.268, 14.095], [-4.627, -2.129, 14.064], [-6.312, -4.537, 14.064], [-2.46, 5.331, 14.095], [-4.16, 2.937, 14.116], [-5.861, 0.544, 14.096], [-7.553, -1.874, 14.064], [-3.699, 8.006, 14.061], [-5.382, 5.607, 14.095], [-7.082, 3.213, 14.095], [-8.781, 0.803, 14.061], [-8.631, 2.492, 11.742], [-7.86, -5.25, 11.742], [-1.541, -0.712, 11.742], [-5.24, 7.296, 11.742], [-6.935, 4.894, 11.742], [-1.079, 4.36, 11.742], [-2.774, 1.958, 11.742], [-4.47, -0.445, 11.742], [-6.165, -2.847, 11.742], [-2.312, 7.03, 11.742], [-4.007, 4.627, 11.742], [-5.702, 2.224, 11.742], [-7.398, -0.178, 11.742], [-7.244, 1.513, 9.431], [-8.477, 4.182, 9.431], [-2.158, 8.72, 9.431], [-3.853, 6.318, 9.431], [-5.548, 3.915, 9.431], [-7.706, -3.559, 9.431], [-1.387, 0.979, 9.431], [-3.082, -1.424, 9.431], [-4.778, -3.826, 9.431], [-8.939, -0.89, 9.431], [-2.62, 3.648, 9.431], [-4.315, 1.246, 9.431], [-6.011, -1.157, 9.431], [-5.857, 0.534, 7.086], [-7.09, 3.203, 7.086], [-8.785, 0.801, 7.086], [-2.466, 5.339, 7.086], [-4.161, 2.936, 7.086], [-6.319, -4.538, 7.086], [-2.004, 10.411, 7.086], [-3.699, 8.008, 7.086], [-5.394, 5.606, 7.086], [-7.552, -1.869, 7.086], [-1.233, 2.669, 7.086], [-2.928, 0.267, 7.086], [-4.624, -2.136, 7.086]]}}, {"contact_thickness": "5 planes", "contact_strains": [0.0143, 0.0143], "area_A2": 97.34, "weight": 0.5, "values": {"electron_barrier_eV": 0.453, "hole_barrier_eV": 1.959, "work_function_of_slab_underside_eV": 5.195, "vacuum_level_change_on_adding_sheet_eV": -0.653, "rigid_work_of_separation_J_per_m2": 0.543, "spacing_between_outer_planes_A": 2.796}, "largest_force_eV_per_A": 0.022, "structure_from_learned_potential": {"cell_A": [[-2.004, 10.411, 0.0], [-8.014, -6.941, 0.0], [0.0, 0.0, 31.716]], "symbols": ["In", "In", "Se", "Se", "In", "In", "Se", "Se", "In", "In", "Se", "Se", "In", "In", "Se", "Se", "In", "In", "Se", "Se", "In", "In", "Se", "Se", "In", "In", "Se", "Se", "Au", "Au", "Au", "Au", "Au", "Au", "Au", "Au", "Au", "Au", "Au", "Au", "Au", "Au", "Au", "Au", "Au", "Au", "Au", "Au", "Au", "Au", "Au", "Au", "Au", "Au", "Au", "Au", "Au", "Au", "Au", "Au", "Au", "Au", "Au", "Au", "Au", "Au", "Au", "Au", "Au", "Au", "Au", "Au", "Au", "Au", "Au", "Au", "Au", "Au", "Au", "Au", "Au", "Au", "Au", "Au", "Au", "Au", "Au", "Au", "Au", "Au", "Au", "Au", "Au"], "positions_A": [[-10.318, 0.228, 23.379], [-10.315, 0.212, 20.555], [-10.33, 2.528, 24.692], [-10.303, 2.561, 19.283], [-12.322, 3.698, 23.4], [-12.319, 3.688, 20.59], [-12.328, 6.006, 24.696], [-12.298, 6.007, 19.284], [-8.314, 3.697, 23.444], [-8.315, 3.673, 20.649], [-8.314, 6.016, 24.716], [-8.313, 5.996, 19.365], [-10.32, 7.17, 23.432], [-10.33, 7.168, 20.635], [-10.321, 9.497, 24.687], [-10.299, 9.448, 19.265], [-4.305, 3.696, 23.396], [-4.308, 3.688, 20.585], [-4.293, 6.007, 24.686], [-4.334, 5.993, 19.267], [-6.309, 7.17, 23.429], [-6.29, 7.163, 20.631], [-6.313, 9.491, 24.693], [-6.308, 9.451, 19.28], [-8.313, 10.641, 23.395], [-8.314, 10.618, 20.584], [-8.302, 12.946, 24.697], [-8.337, 12.954, 19.292], [0.016, 0.012, 16.535], [-1.216, 2.666, 16.527], [-2.918, 0.272, 16.481], [-4.628, -2.131, 16.516], [-6.31, -4.532, 16.565], [-2.457, 5.338, 16.494], [-4.153, 2.944, 16.482], [-5.855, 0.542, 16.48], [-7.544, -1.872, 16.523], [-3.695, 8.017, 16.494], [-5.394, 5.618, 16.528], [-7.077, 3.222, 16.526], [-8.779, 0.813, 16.494], [-8.631, 2.492, 14.14], [-7.86, -5.25, 14.14], [-1.541, -0.712, 14.14], [-5.24, 7.296, 14.14], [-6.935, 4.894, 14.14], [-1.079, 4.36, 14.14], [-2.774, 1.958, 14.14], [-4.47, -0.445, 14.14], [-6.165, -2.847, 14.14], [-2.312, 7.03, 14.14], [-4.007, 4.627, 14.14], [-5.702, 2.224, 14.14], [-7.398, -0.178, 14.14], [-7.244, 1.513, 11.775], [-8.477, 4.182, 11.775], [-2.158, 8.72, 11.775], [-3.853, 6.318, 11.775], [-5.548, 3.915, 11.775], [-7.706, -3.559, 11.775], [-1.387, 0.979, 11.775], [-3.082, -1.424, 11.775], [-4.778, -3.826, 11.775], [-8.939, -0.89, 11.775], [-2.62, 3.648, 11.775], [-4.315, 1.246, 11.775], [-6.011, -1.157, 11.775], [-5.857, 0.534, 9.407], [-7.09, 3.203, 9.407], [-8.785, 0.801, 9.407], [-2.466, 5.339, 9.407], [-4.161, 2.936, 9.407], [-6.319, -4.538, 9.407], [-2.004, 10.411, 9.407], [-3.699, 8.008, 9.407], [-5.394, 5.606, 9.407], [-7.552, -1.869, 9.407], [-1.233, 2.669, 9.407], [-2.928, 0.267, 9.407], [-4.624, -2.136, 9.407], [-4.47, -0.445, 7.0], [-5.702, 2.224, 7.0], [-7.398, -0.178, 7.0], [-1.079, 4.36, 7.0], [-2.774, 1.958, 7.0], [-6.935, 4.894, 7.0], [-8.631, 2.492, 7.0], [-2.312, 7.03, 7.0], [-4.007, 4.627, 7.0], [-6.165, -2.847, 7.0], [-7.86, -5.25, 7.0], [-1.541, -0.712, 7.0], [-5.24, 7.296, 7.0]]}, "structure_after_dft": {"cell_A": [[-2.004, 10.411, 0.0], [-8.014, -6.941, 0.0], [0.0, 0.0, 31.716]], "symbols": ["In", "In", "Se", "Se", "In", "In", "Se", "Se", "In", "In", "Se", "Se", "In", "In", "Se", "Se", "In", "In", "Se", "Se", "In", "In", "Se", "Se", "In", "In", "Se", "Se", "Au", "Au", "Au", "Au", "Au", "Au", "Au", "Au", "Au", "Au", "Au", "Au", "Au", "Au", "Au", "Au", "Au", "Au", "Au", "Au", "Au", "Au", "Au", "Au", "Au", "Au", "Au", "Au", "Au", "Au", "Au", "Au", "Au", "Au", "Au", "Au", "Au", "Au", "Au", "Au", "Au", "Au", "Au", "Au", "Au", "Au", "Au", "Au", "Au", "Au", "Au", "Au", "Au", "Au", "Au", "Au", "Au", "Au", "Au", "Au", "Au", "Au", "Au", "Au", "Au"], "positions_A": [[-10.319, 0.221, 23.306], [-10.319, 0.22, 20.508], [-10.327, 2.526, 24.6], [-10.306, 2.559, 19.232], [-12.323, 3.692, 23.321], [-12.321, 3.692, 20.529], [-12.327, 6.002, 24.603], [-12.306, 6.009, 19.232], [-8.316, 3.694, 23.354], [-8.315, 3.69, 20.569], [-8.314, 6.006, 24.628], [-8.316, 6.0, 19.263], [-10.315, 7.159, 23.346], [-10.322, 7.162, 20.56], [-10.321, 9.484, 24.595], [-10.308, 9.456, 19.225], [-4.308, 3.688, 23.319], [-4.31, 3.693, 20.526], [-4.299, 6.002, 24.594], [-4.331, 6.002, 19.226], [-6.315, 7.159, 23.343], [-6.31, 7.164, 20.557], [-6.313, 9.48, 24.6], [-6.312, 9.461, 19.23], [-8.314, 10.633, 23.316], [-8.317, 10.629, 20.523], [-8.308, 12.94, 24.604], [-8.334, 12.958, 19.235], [-0.005, 0.01, 16.458], [-1.224, 2.679, 16.453], [-2.924, 0.271, 16.419], [-4.617, -2.146, 16.445], [-6.316, -4.539, 16.474], [-2.458, 5.34, 16.419], [-4.162, 2.939, 16.419], [-5.858, 0.532, 16.416], [-7.54, -1.868, 16.448], [-3.701, 8.004, 16.42], [-5.397, 5.596, 16.45], [-7.099, 3.203, 16.456], [-8.791, 0.808, 16.423], [-8.631, 2.492, 14.106], [-7.86, -5.25, 14.106], [-1.541, -0.712, 14.106], [-5.24, 7.296, 14.106], [-6.935, 4.894, 14.106], [-1.079, 4.36, 14.106], [-2.774, 1.958, 14.106], [-4.47, -0.445, 14.106], [-6.165, -2.847, 14.106], [-2.312, 7.03, 14.106], [-4.007, 4.627, 14.106], [-5.702, 2.224, 14.106], [-7.398, -0.178, 14.106], [-7.244, 1.513, 11.798], [-8.477, 4.182, 11.798], [-2.158, 8.72, 11.798], [-3.853, 6.318, 11.798], [-5.548, 3.915, 11.798], [-7.706, -3.559, 11.798], [-1.387, 0.979, 11.798], [-3.082, -1.424, 11.798], [-4.778, -3.826, 11.798], [-8.939, -0.89, 11.798], [-2.62, 3.648, 11.798], [-4.315, 1.246, 11.798], [-6.011, -1.157, 11.798], [-5.857, 0.534, 9.484], [-7.09, 3.203, 9.484], [-8.785, 0.801, 9.484], [-2.466, 5.339, 9.484], [-4.161, 2.936, 9.484], [-6.319, -4.538, 9.484], [-2.004, 10.411, 9.484], [-3.699, 8.008, 9.484], [-5.394, 5.606, 9.484], [-7.552, -1.869, 9.484], [-1.233, 2.669, 9.484], [-2.928, 0.267, 9.484], [-4.624, -2.136, 9.484], [-4.47, -0.445, 7.146], [-5.702, 2.224, 7.146], [-7.398, -0.178, 7.146], [-1.079, 4.36, 7.146], [-2.774, 1.958, 7.146], [-6.935, 4.894, 7.146], [-8.631, 2.492, 7.146], [-2.312, 7.03, 7.146], [-4.007, 4.627, 7.146], [-6.165, -2.847, 7.146], [-7.86, -5.25, 7.146], [-1.541, -0.712, 7.146], [-5.24, 7.296, 7.146]]}}], "run_times": ["starting structure from the learned potential PET-MAD, 2 runs (80 to 93 atoms): 33 to 35 s each on 16 vCPUs (AMD EPYC).", "r²SCAN+rVV10 relaxation in our DFT code, 2 runs (80 to 93 atoms): 715 to 745 s each on 16 vCPUs (AMD EPYC).", "r²SCAN+rVV10 single point in our DFT code, 2 runs (80 to 93 atoms): 174 to 175 s each on 60 vCPUs (AMD EPYC).", "r²SCAN+rVV10 single points on the whole and its two parts in our DFT code, 2 runs (80 to 93 atoms): 231 to 556 s each on 16 vCPUs (AMD EPYC)."]}